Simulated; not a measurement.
{"formula": "CuSc5S8", "space_group": "F-43m", "property": "lattice thermal conductivity", "of": {"temperature_K": 600}, "method": {"name": "the phonons' Boltzmann equation with three-phonon, four-phonon and isotope scattering, and wave-like tunnelling between branches, on forces from r²SCAN", "program": "The DFT code, phono3py 4.13 and FourPhonon 1.3, with our own scripts for the force constants", "known_error": "In our test of r²SCAN near 300 K on 7 crystals with such strongly damped phonons, it was typically a factor of 1.4 from the measured value, and mostly too low."}, "notes": ["The crystal is taken as perfectly ordered, and any mixing of its elements on one kind of site, as in a solid solution, would usually lower the conductivity, and greatly if their masses differ widely.", "The conductivity is a mean over directions, for the perfect lattice as it is at 0 K, whether or not that survives to this temperature.", "The force constants were fitted to the forces in 56 randomly displaced supercells, with Born charges found by perturbation theory with r²SCAN.", "The strongest bonds set the cubic forces' share, which says little of a loosely held atom.", "The carriers' medians are weighted by the heat that each mode carries, and that of the free path needn't be the product of the other two. These medians follow whichever modes still carry the heat, so more scattering can raise them.", "Branches are counted from the lowest at each wavevector.", "The phonons' mesh has 729 wavevectors, and a listed mode's share of the heat is that of all its equivalent wavevectors together. The modes nearest Γ also stand for the longer waves that the mesh misses, so their shares, and those of the lowest frequencies, depend on the mesh.", "Tunnelling between branches is in the conductivity, and is left out of the shares of the heat and of the medians.", "An element's sites are numbered in the order in which the structure lists them.", "Wavevectors q are in the reciprocal axes of the conventional cell.", "The remaining notes are on the crystal's structure and ground state.", "r²SCAN puts Cu's and Ag's filled d levels too high, so such a compound's gap is typically 0.6 to 1.1 eV too narrow, and can close."], "caution": "Some of these results are doubtful; see the notes after them.", "values": {"conductivity_W_per_m_K": 2.1, "isotopically_pure_conductivity_W_per_m_K": 2.2, "conductivity_in_100_nm_grains_W_per_m_K": 1.6, "frequency_below_which_heat_is_carried_in_100_nm_grains_cm-1": {"50%": 54, "90%": 153}, "percent_of_heat_by_the_lowest_three_branches_in_100_nm_grains": 81, "lattice_thermal_diffusivity_mm2_per_s": 1.1, "isochoric_heat_capacity_MJ_per_m3_K": 1.91, "heat_carriers": {"median_free_path_nm": 26, "median_speed_km_per_s": 2.8, "median_lifetime_ps": 8.7, "percent_of_heat_capacity_that_carries_half_the_heat": 0.56}, "frequency_below_which_heat_is_carried_cm-1": {"50%": 43, "90%": 134}, "percent_of_heat_by_frequency_cm-1": {"0 to 20": 11, "20 to 40": 35, "40 to 60": 23, "60 to 80": 17, "80 to 100": 3, "100 to 120": 1, "120 to 140": 3, "140 to 160": 3, "160 to 180": 1, "over 180": 5}, "percent_of_heat_by_branch": {"1": 31, "2": 36, "3": 20, "4": 1, "5": 0, "6": 1, "7 to 42": 12}, "modes_that_carry_the_most_heat": [{"branch": 3, "at": "q = (1/9, 1/9, 1/9)", "equivalent_wavevectors": 8, "frequency_cm-1": 39, "speed_km_per_s": 6.2, "lifetime_ps": 15, "percent_of_heat": 9.2}, {"branch": 2, "at": "q = (1/9, 1/9, 1/9)", "equivalent_wavevectors": 8, "frequency_cm-1": 17, "speed_km_per_s": 2.8, "lifetime_ps": 45, "percent_of_heat": 5.4}, {"branch": 1, "at": "q = (1/9, 1/9, 1/9)", "equivalent_wavevectors": 8, "frequency_cm-1": 17, "speed_km_per_s": 2.8, "lifetime_ps": 45, "percent_of_heat": 5.4}, {"branch": 1, "at": "q = (1/3, 1/9, 1/9)", "equivalent_wavevectors": 24, "frequency_cm-1": 35, "speed_km_per_s": 3.1, "lifetime_ps": 14, "percent_of_heat": 4.4}, {"branch": 2, "at": "q = (1/3, 1/9, 1/9)", "equivalent_wavevectors": 24, "frequency_cm-1": 36, "speed_km_per_s": 2.8, "lifetime_ps": 16, "percent_of_heat": 4.3}, {"branch": 2, "at": "q = (2/9, 2/9, 0)", "equivalent_wavevectors": 12, "frequency_cm-1": 33, "speed_km_per_s": 3.3, "lifetime_ps": 22, "percent_of_heat": 4.2}, {"branch": 2, "at": "q = (2/9, 0, 0)", "equivalent_wavevectors": 6, "frequency_cm-1": 23, "speed_km_per_s": 3.2, "lifetime_ps": 32, "percent_of_heat": 3.6}, {"branch": 1, "at": "q = (2/9, 0, 0)", "equivalent_wavevectors": 6, "frequency_cm-1": 23, "speed_km_per_s": 3.2, "lifetime_ps": 32, "percent_of_heat": 3.6}], "heat_capacity_weighted_anharmonic_linewidth_percent_of_frequency": 4.7, "cubic_forces_at_classical_thermal_displacements_percent_of_harmonic": 28, "four_phonon_percent_of_heat_carrying_phonons_scattering": 14, "tunnelling_percent_of_conductivity": 17}, "structure": {"cell": {"a": 10.577}, "sites": [["Cu", "4a", 0, 0, 0], ["Sc", "4c", 0.25, 0.25, 0.25], ["Sc", "16e", 0.6304, 0.6304, 0.6304], ["S", "16e", 0.3832, 0.3832, 0.3832], ["S", "16e", 0.8715, 0.8715, 0.8715]], "relaxed_in": "r²SCAN", "starting_structure": "a calculated one from the Alexandria database"}, "ground_state": {"method": "r²SCAN", "program": "dft", "energy_above_hull_meV_per_atom": 40, "magnetic_order": "none"}, "notes_on_the_results": {"notes": ["The conductivity would be 14% higher without four-phonon scattering, and unchanged in the relaxation-time approximation.", "Our own correction for the longest sound waves, which phono3py's mesh samples poorly, gives 13% of the conductivity.", "The grains' walls are taken to scatter every phonon. The conductivity in grains includes 0.36 W/(m K) of tunnelling, which was calculated again with the walls' scattering added to the modes' widths.", "Tunnelling isn't calculated again for the mean values without four-phonon scattering and with one isotope of each element, but is held at 0.36 W/(m K).", "By the fitted force constants, the lowest optical mode at Γ is 97 cm⁻¹, with 60% of its kinetic energy on Sc (60% on Sc2) and 40% on S (23% on S2 and 17% on S1); and the lowest mode of the waves that double the cell, at L, is 59 cm⁻¹, moving the atoms mostly across the wavevector, with 45% of its kinetic energy on S (22% on S2 and 22% on S1), 42% on Sc (37% on Sc2) and 13% on Cu. A mode can be low because its atoms are heavy, so these shares needn't show which atom is held most loosely.", "At 600 K its phonons are strongly damped. Heat then also shifts their frequencies, which is left out, and can change the value by a third or more.", "A separate calculation of its harmonic spectrum, by frozen waves, found no imaginary mode at its own wavevectors."]}, "run_times": {"this_property": ["Drawing of randomly displaced supercells: 1 s on 4 vCPUs (Intel Xeon).", "r²SCAN single point, 60 runs: from 7 s (42 atoms, 9 k-points) to 33 s (70 atoms, 12 k-points) on 16 vCPUs (AMD EPYC), summing to 17 min.", "r²SCAN DFPT permittivity and Born charges with their ground state (14 atoms, 5×5×5 k-mesh, further k-points of its own for the field's response): 20 s on 4 vCPUs (Intel Xeon 6975P-C).", "phono3py and FourPhonon, phonon Boltzmann transport with three-phonon scattering and randomly sampled four-phonon processes, after a fit of force constants to given forces (14 atoms, 729 three-phonon q-points): 1.8 min on 16 vCPUs (AMD EPYC).", "Together these used 5.1 vCPU-hours."]}}